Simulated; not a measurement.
{"material": "amorphous SiO₂/largely crystalline HfO₂ with an oxide layer of Na", "family": "dipole layers between amorphous silica and largely crystalline hafnia", "design": {"dopant": "Na", "codopant": null, "share": 50}, "added_cations_1e14_per_cm2": {"Na": 7.26}, "method": "Learned potentials made this structure. NEP89 quenched the two films, and PET-MAD relaxed them, and then, with every mass set to 25 u, melted the middle of the stack at 5000 K, held it at 3200 K for 4.5 ps, cooled it to 1400 K in 9 ps and then to 100 K, and relaxed it. r²SCAN at 500 eV (PAW, Γ point, dipole correction) then relaxed it for up to 12 steps, towards 0.12 eV/Å. Atoms tagged 0 stayed where the potentials put them, and those tagged 2 moved as one body. The undoped stacks' and crystalline oxides' values were calculated beforehand in the DFT code, with the same PAW files. A threshold shift is the vacuum step of a blank, which is the same stack with a layer of HfO₂, less this stack's.", "check_against_measurements": "This method missed its check: for six elements, differences between mean shifts were 0.32 V off, where 0.25 was allowed and predicting no change gives 0.44. That supports a large change's direction, and not its size. The other quantities are unchecked. No measured shift was compared for Na.", "limits": "There is no silicon channel, gate metal or fixed charge, and the layer was put at the interface by hand. The potentials have no explicit long-range electrostatics. PET-MAD's energies favour large dipoles more than r²SCAN's do, so it probably exaggerates differences between layers. The slab's free faces can set its gap. The melt's height is fixed by an assumed volume for each oxide, which the added thickness mostly repeats.", "note": "This is one small glass. Its step scatters from glass to glass by 0.6 to 1.2 V, depending on the layer, so only the mean of many is a prediction. A state's shares are as the DFT code divides it among the atoms, and another division would give other shares.", "zero_of_the_shifts": "The blank only adds HfO₂ to HfO₂, which should shift nothing, yet its vacuum step lies 0.26 ± 0.05 V from that of the stack with no layer, for an unknown cause. So the zero of these shifts is unsure by about that much, and those from the blank were mostly more negative than the measured ones.", "threshold_shift_of_all_cells_V": {"mean": -1.595, "standard_error": 0.097, "cells": 127, "mean_from_the_stack_with_no_layer": -1.33}, "r2SCAN": {"vacuum_step_hafnia_less_silica_eV": -0.503, "slab_gap_eV": 4.154, "highest_filled_state_shares": {"O": 0.94, "Si": 0.04, "Hf": 0.0, "Na": 0.02}, "lowest_empty_state_shares": {"O": 0.45, "Si": 0.04, "Hf": 0.48, "Na": 0.04}, "threshold_shift_V": -1.124, "largest_force_left_eV_per_angstrom": 0.091, "dopants": {"Na": {"effective_coordination_number": 4.24, "oxygen_bond_angstrom": 2.39, "share_of_its_oxygens_on_Si": 0.83, "share_of_its_oxygens_on_Hf": 0.52}}, "Si_O_Si_bridges": 40, "oxygens_on_one_Si": 16, "O_O_bonds": 0}, "structure_from_the_learned_potentials": {"cell_angstrom": [10.5, 10.5, 28.0], "elements": "O O O Si O Si Si Si O O O O O O Si O Si Si O O O O O O Si O Si O O Si Si Si O Si O O O Si Si O O O O O O O O Si O O O Si O Si O O O O O O Si O Si O Si O Si O Si O Si O O O O O O O Hf O O O O O O Hf Hf Hf O Hf O Hf O O Hf O O O O O O O O O O Hf O O Hf O O O O Hf O Hf Hf O O O O Hf O Hf O O Hf O O O Hf Hf O O Hf Hf Hf Hf O Hf Hf O O Hf Na O Na Na Na O Na O Na Na O Na", "tags": "101000111111111001111000110001010101111100111011101011100000001001110000112112112122122211111222121211211222112211112222212112211111212222212221111111111111", "positions_angstrom": [[5.02, 8.319, 11.224], [4.009, 0.845, 5.676], [1.744, 1.475, 14.262], [4.506, 9.771, 5.791], [3.148, 3.468, 6.144], [2.521, 4.906, 6.74], [2.85, 5.226, 9.634], [9.343, 2.959, 9.125], [5.331, 0.263, 12.442], [10.444, 7.45, 12.762], [7.224, 2.105, 12.507], [9.97, 9.85, 11.842], [1.248, 5.285, 9.991], [9.58, 7.92, 15.252], [5.994, 1.484, 13.412], [4.399, 2.02, 8.036], [7.486, 9.611, 5.983], [4.721, 1.158, 9.436], [3.07, 3.342, 15.791], [3.409, 0.821, 10.216], [7.428, 9.051, 12.01], [7.993, 0.663, 5.842], [10.472, 0.589, 6.226], [8.596, 8.468, 5.568], [5.851, 9.196, 12.334], [6.168, 5.872, 11.05], [9.773, 7.464, 6.124], [3.448, 8.718, 5.08], [9.188, 4.302, 8.254], [2.44, 1.884, 15.608], [3.411, 1.947, 6.739], [9.729, 9.227, 16.169], [0.634, 7.739, 5.235], [1.275, 3.731, 10.672], [2.069, 1.305, 7.397], [4.997, 2.708, 13.729], [2.014, 9.11, 12.409], [8.551, 9.692, 11.053], [10.415, 6.856, 14.304], [8.302, 3.131, 10.358], [2.666, 6.396, 6.032], [0.243, 10.16, 8.622], [8.797, 8.722, 9.778], [2.981, 3.763, 10.405], [0.954, 3.403, 12.163], [9.349, 5.873, 6.052], [5.656, 10.228, 9.403], [0.609, 8.636, 11.86], [0.757, 8.187, 10.248], [8.902, 1.745, 8.12], [5.819, 2.151, 10.246], [9.834, 4.478, 6.765], [3.689, 6.437, 10.308], [7.297, 1.983, 10.879], [0.363, 2.801, 9.666], [1.863, 9.152, 6.92], [10.144, 7.732, 7.701], [6.03, 9.548, 5.21], [9.42, 3.087, 5.96], [0.948, 4.583, 6.914], [9.185, 1.55, 6.52], [3.348, 5.159, 8.098], [5.29, 6.928, 10.312], [7.209, 9.273, 7.546], [2.166, 7.961, 5.806], [8.066, 0.618, 10.542], [10.244, 8.653, 9.035], [0.711, 9.233, 16.876], [1.078, 0.036, 7.282], [4.611, 9.432, 7.389], [5.838, 8.989, 8.344], [5.655, 7.423, 8.732], [3.396, 2.449, 18.575], [2.304, 6.367, 17.677], [1.645, 4.3, 22.868], [5.685, 2.564, 17.024], [5.767, 9.724, 17.127], [4.084, 0.791, 22.917], [9.686, 1.392, 16.697], [3.656, 0.735, 15.906], [1.68, 2.554, 20.911], [0.538, 4.186, 19.219], [1.644, 0.8, 22.864], [6.897, 7.795, 22.868], [1.225, 1.824, 16.849], [5.522, 4.294, 21.394], [0.274, 4.297, 21.392], [8.19, 6.043, 22.492], [0.344, 7.87, 19.283], [8.63, 4.671, 15.899], [9.781, 0.032, 15.183], [1.418, 9.517, 18.741], [5.576, 8.533, 13.772], [4.087, 4.293, 22.918], [5.522, 0.792, 21.395], [9.335, 0.796, 22.92], [4.971, 5.756, 16.853], [1.682, 9.545, 20.91], [0.538, 0.772, 19.202], [9.338, 4.295, 22.918], [3.541, 8.414, 15.492], [8.656, 2.069, 18.195], [9.653, 2.548, 21.102], [8.711, 9.83, 17.326], [9.492, 5.545, 14.228], [8.188, 9.543, 22.493], [9.658, 9.548, 21.104], [4.405, 2.543, 21.104], [6.89, 2.844, 18.647], [3.97, 5.437, 14.429], [6.932, 6.046, 20.909], [9.656, 6.046, 21.099], [5.992, 0.868, 19.199], [3.211, 6.558, 15.933], [5.582, 7.847, 19.272], [0.605, 6.055, 18.473], [8.187, 2.545, 22.495], [4.407, 9.542, 21.102], [6.933, 9.54, 20.911], [6.896, 4.297, 22.865], [1.646, 7.794, 22.861], [5.051, 9.729, 15.325], [1.683, 6.042, 20.906], [7.022, 9.135, 18.611], [7.562, 4.597, 17.687], [4.407, 6.043, 21.102], [0.271, 0.799, 21.394], [10.045, 5.66, 16.941], [3.222, 10.049, 18.435], [5.665, 4.323, 19.346], [1.533, 2.515, 18.841], [5.082, 4.039, 15.417], [9.338, 7.793, 22.914], [6.893, 4.646, 14.892], [0.274, 7.794, 21.39], [5.525, 7.792, 21.395], [2.938, 6.042, 22.49], [2.937, 2.545, 22.493], [4.087, 7.792, 22.918], [6.222, 6.052, 18.423], [2.938, 9.542, 22.492], [6.93, 2.544, 20.912], [6.894, 0.794, 22.865], [4.493, 0.978, 17.878], [10.128, 1.792, 13.351], [7.667, 7.426, 17.968], [1.732, 4.292, 14.022], [2.975, 9.181, 10.202], [4.948, 3.986, 11.689], [6.387, 0.658, 14.72], [1.691, 9.66, 14.679], [1.448, 6.607, 14.766], [7.698, 5.761, 12.721], [3.486, 7.336, 12.96], [9.304, 2.862, 15.506], [2.661, 1.182, 12.221]]}, "structure_after_r2SCAN": {"cell_angstrom": [10.5, 10.5, 28.0], "elements": "O O O Si O Si Si Si O O O O O O Si O Si Si O O O O O O Si O Si O O Si Si Si O Si O O O Si Si O O O O O O O O Si O O O Si O Si O O O O O O Si O Si O Si O Si O Si O Si O O O O O O O Hf O O O O O O Hf Hf Hf O Hf O Hf O O Hf O O O O O O O O O O Hf O O Hf O O O O Hf O Hf Hf O O O O Hf O Hf O O Hf O O O Hf Hf O O Hf Hf Hf Hf O Hf Hf O O Hf Na O Na Na Na O Na O Na Na O Na", "tags": "101000111111111001111000110001010101111100111011101011100000001001110000112112112122122211111222121211211222112211112222212112211111212222212221111111111111", "positions_angstrom": [[5.022, 8.261, 11.166], [4.009, 0.845, 5.676], [1.594, 1.292, 14.178], [4.506, 9.771, 5.791], [3.148, 3.468, 6.144], [2.521, 4.906, 6.74], [2.835, 5.188, 9.631], [9.334, 2.953, 9.122], [5.316, 0.149, 12.372], [10.404, 7.268, 12.681], [7.161, 2.046, 12.519], [9.978, 9.723, 11.853], [1.239, 5.229, 9.998], [9.426, 7.673, 15.133], [5.924, 1.355, 13.379], [4.399, 2.02, 8.036], [7.486, 9.611, 5.983], [4.718, 1.14, 9.43], [2.937, 3.129, 15.723], [3.396, 0.782, 10.183], [7.429, 8.966, 11.992], [7.993, 0.663, 5.842], [10.472, 0.589, 6.226], [8.596, 8.468, 5.568], [5.849, 9.094, 12.297], [6.115, 5.778, 11.0], [9.773, 7.464, 6.124], [3.448, 8.718, 5.08], [9.188, 4.302, 8.254], [2.29, 1.68, 15.529], [3.411, 1.947, 6.739], [9.559, 8.98, 16.056], [0.634, 7.739, 5.235], [1.288, 3.654, 10.63], [2.069, 1.305, 7.397], [4.871, 2.533, 13.672], [2.002, 8.935, 12.39], [8.558, 9.632, 11.066], [10.306, 6.628, 14.207], [8.308, 3.09, 10.374], [2.666, 6.396, 6.032], [0.243, 10.16, 8.622], [8.785, 8.715, 9.752], [2.987, 3.708, 10.355], [0.973, 3.247, 12.102], [9.349, 5.873, 6.052], [5.67, 10.226, 9.394], [0.592, 8.482, 11.837], [0.747, 8.122, 10.204], [8.902, 1.745, 8.12], [5.828, 2.119, 10.235], [9.834, 4.478, 6.765], [3.661, 6.408, 10.296], [7.295, 1.939, 10.893], [0.367, 2.768, 9.601], [1.863, 9.152, 6.92], [10.144, 7.732, 7.701], [6.03, 9.548, 5.21], [9.42, 3.087, 5.96], [0.948, 4.583, 6.914], [9.185, 1.55, 6.52], [3.348, 5.159, 8.098], [5.269, 6.872, 10.277], [7.209, 9.273, 7.546], [2.166, 7.961, 5.806], [8.098, 0.583, 10.599], [10.236, 8.652, 9.028], [0.541, 9.004, 16.771], [1.078, 0.036, 7.282], [4.611, 9.432, 7.389], [5.838, 8.989, 8.344], [5.655, 7.423, 8.732], [3.223, 2.195, 18.491], [2.167, 6.14, 17.587], [1.465, 4.029, 22.76], [5.517, 2.31, 16.934], [5.632, 9.478, 17.03], [3.904, 0.52, 22.809], [9.534, 1.13, 16.596], [3.501, 0.517, 15.804], [1.5, 2.282, 20.803], [0.374, 3.923, 19.108], [1.464, 0.529, 22.756], [6.717, 7.524, 22.76], [1.077, 1.585, 16.75], [5.342, 4.023, 21.286], [0.093, 4.026, 21.284], [8.01, 5.772, 22.384], [0.179, 7.606, 19.179], [8.502, 4.438, 15.801], [9.61, -0.208, 15.078], [1.254, 9.255, 18.645], [5.552, 8.387, 13.703], [3.907, 4.022, 22.81], [5.341, 0.521, 21.287], [9.154, 0.525, 22.812], [4.832, 5.52, 16.783], [1.502, 9.274, 20.802], [0.362, 0.503, 19.087], [9.157, 4.024, 22.81], [3.466, 8.194, 15.358], [8.482, 1.768, 18.094], [9.473, 2.277, 20.994], [8.528, 9.546, 17.21], [9.39, 5.308, 14.115], [8.008, 9.272, 22.385], [9.478, 9.277, 20.996], [4.225, 2.272, 20.996], [6.736, 2.578, 18.543], [3.851, 5.224, 14.355], [6.752, 5.775, 20.801], [9.476, 5.774, 20.991], [5.803, 0.608, 19.103], [3.092, 6.356, 15.851], [5.406, 7.588, 19.158], [0.473, 5.799, 18.377], [8.007, 2.274, 22.387], [4.226, 9.271, 20.994], [6.753, 9.268, 20.803], [6.716, 4.026, 22.757], [1.466, 7.523, 22.754], [4.94, 9.554, 15.239], [1.503, 5.771, 20.798], [6.867, 8.875, 18.527], [7.415, 4.323, 17.58], [4.227, 5.772, 20.994], [0.091, 0.528, 21.286], [9.906, 5.422, 16.844], [3.052, 9.786, 18.311], [5.508, 4.052, 19.242], [1.362, 2.251, 18.749], [4.959, 3.838, 15.386], [9.158, 7.522, 22.806], [6.759, 4.446, 14.796], [0.094, 7.523, 21.282], [5.345, 7.521, 21.287], [2.758, 5.771, 22.382], [2.756, 2.274, 22.385], [3.906, 7.521, 22.81], [6.094, 5.79, 18.371], [2.758, 9.27, 22.384], [6.75, 2.272, 20.804], [6.714, 0.523, 22.757], [4.313, 0.738, 17.789], [10.025, 1.681, 13.305], [7.547, 7.156, 17.947], [1.705, 4.107, 13.96], [2.972, 9.131, 10.219], [4.89, 3.899, 11.709], [6.296, 0.506, 14.678], [1.584, 9.475, 14.636], [1.324, 6.382, 14.711], [7.55, 5.542, 12.728], [3.49, 7.193, 12.934], [9.177, 2.631, 15.434], [2.554, 1.098, 12.174]]}, "run_times": ["melt and quench of 2 cells with the learned potential PET-MAD, 64 runs (156 atoms): 2,113 to 5,849 s each on 4 vCPUs (AMD EPYC, Intel Xeon).", "r²SCAN relaxation, 127 runs (156 atoms): 108 to 734 s each on 16 vCPUs (AMD EPYC, Intel Xeon).", "HSE06 single point, 4 runs (156 atoms): 373 to 751 s each on 16 vCPUs (AMD EPYC, Intel Xeon)."]}